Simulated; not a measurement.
{"formula": "Li2MnP4O12", "space_group": "Pnma", "property": "orbital make-up of the electronic states", "method": {"name": "r²SCAN+U (U = 1.7 eV on Mn), with Löwdin's projections of the states", "program": "our DFT code", "known_error": "In our tests on eleven compounds of Cr to Ni, VASP's U, which acts on other orbitals than our DFT code's, gave the d states 1 to 9 points more of the valence edge, in one made the lowest empty state another band's, and moved the d states' centre up by up to 0.4 eV and the anion's p down by up to 0.6 in the five where those were compared, while another choice of orbitals often changes a share by 10 to 60% of itself."}, "notes": ["Our DFT code projects the states on free atoms' orbitals, made orthogonal by Löwdin's method, and our own script averages over energy, so counts and shares are approximate.", "A shell's centre is the mean energy of the middle 80% of its filled states, over all its element's atoms, and its marks are the means around their 10% and 90% points. Its count includes its share of the bonds, so a formally empty shell has one too.", "Energies are from the valence-band top, and states are counted down to −12 eV. A shell may have gaps between its marks, so its centre is a mean and needn't be a level. Weight in a distant band can pull a mark far out, and the centre too.", "The U lowers the filled states of the shell that it acts on and raises the empty ones, so these figures depend on its size.", "The shares of the highest filled and the lowest empty state are means over any states that are degenerate with them. Those within 0.3 eV can differ, since a flatter band nearby can outweigh that state.", "The remaining notes are on the crystal's structure and ground state.", "In our tests on oxides of divalent Mn or Ni, the gap in r²SCAN with a U was mostly too narrow, by up to 1.8 eV.", "r²SCAN+U can choose the wrong magnetic order, or give one to a crystal that really has none."], "caution": "Some of these results are doubtful; see the notes after them.", "values": {"filled_shells": {"Mn 3d": {"electrons_per_atom": 5.1, "centre_eV": -1.73, "lower_mark_eV": -4.7, "upper_mark_eV": -0.1}, "P 3p": {"electrons_per_atom": 1.1, "centre_eV": -6.73, "lower_mark_eV": -10.5, "upper_mark_eV": -3.3}, "O 2p": {"electrons_per_atom": 4.9, "centre_eV": -4.22, "lower_mark_eV": -7.8, "upper_mark_eV": -2.0}}, "shares_within_0.3_eV_of_the_valence_band_top_percent": {"Mn 3d": 65, "O 2p": 27, "P 3p": 1, "the rest": 7}, "shares_within_0.3_eV_of_the_conduction_band_bottom_percent": {"O 2p": 5, "Mn 3d": 4, "P 3p": 2, "the rest": 90}, "shares_of_the_highest_filled_state_percent": {"Mn 3d": 65, "O 2p": 28, "P 3p": 1, "the rest": 6}, "shares_of_the_lowest_empty_state_percent": {"O 2p": 3, "Mn 3d": 2, "P 3p": 1, "the rest": 94}}, "structure": {"cell": {"a": 9.438, "b": 9.31, "c": 10.093}, "sites": [["Li", "8d", 0.0057, 0.1013, 0.1741], ["Mn", "4c", 0.0121, 0.25, 0.8044], ["P", "4c", 0.2272, 0.25, 0.5154], ["P", "4c", 0.3057, 0.25, 0.1059], ["P", "8d", 0.2081, 0.5367, 0.3877], ["O", "4c", 0.1446, 0.25, 0.6394], ["O", "4c", 0.1495, 0.25, 0.1253], ["O", "4c", 0.3855, 0.25, 0.52], ["O", "4c", 0.4012, 0.25, 0.2228], ["O", "8d", 0.1166, 0.5707, 0.2711], ["O", "8d", 0.135, 0.0587, 0.8781], ["O", "8d", 0.1477, 0.6162, 0.5161], ["O", "8d", 0.1722, 0.1241, 0.4217]], "relaxed_in": "r²SCAN+U (U = 1.7 eV on Mn)", "starting_structure": "a measured one from the Crystallography Open Database"}, "ground_state": {"method": "r²SCAN+U", "program": "our DFT code", "energy_above_hull_meV_per_atom": 10, "magnetic_order": "antiferromagnetic"}, "notes_on_the_results": {"notes": ["What a shell has below the lowest energy that is counted, as in the 2s bands of N, O and F, is left out, so its count can be short. That limit may run through a band here, so the marks and centres of P 3p may depend on it.", "The rest of the states lies in shells that aren't named, such as most elements' outer s, or in no orbital, as between the atoms. At the conduction-band bottom it is so large that the named shells are a poor description. Most metals' empty p shells aren't projected on, so their neighbours' counts and shares take in part of that weight."]}, "run_times": {"this_property": ["Our DFT code, r²SCAN+U single point with density of states (76 atoms, 3×3×3 k-mesh, 6×6×6 k-mesh for the density of states, spin-polarised): 18 min on 16 vCPUs (AMD EPYC)."]}}